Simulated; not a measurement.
{"formula": "C13H14OS", "space_group": "P-1", "property": "band gap", "method": {"name": "HSE06, without phonons or spin–orbit coupling, but for the values that name the coupling", "program": "dft", "known_error": ""}, "notes": ["Coordinates of k are in the reciprocal axes of the conventional cell."], "values": {"band_gap_eV": 2.88, "gap_type": "indirect", "valence_top_at": "zone-boundary point k = (0, 0.5, 0.5)", "conduction_bottom_at": "zone-boundary point k = (0.5, 0.5, 0)", "least_direct_gap_eV": 2.97, "least_direct_gap_at": "zone-boundary point k = (0.5, 0.5, 0)", "band_gap_with_spin_orbit_eV": 2.88}, "structure": {"cell": {"a": 7.49, "b": 8.437, "c": 9.747, "alpha": 81.83, "beta": 75.76, "gamma": 62.47}, "sites": [["C", "2i", 0.0373, 0.2527, 0.4122], ["C", "2i", 0.0585, 0.6674, 0.4422], ["C", "2i", 0.1071, 0.7961, 0.3319], ["C", "2i", 0.194, 0.7196, 0.1845], ["C", "2i", 0.2076, 0.0109, 0.0895], ["C", "2i", 0.2341, 0.8452, 0.0729], ["C", "2i", 0.2334, 0.2857, 0.9835], ["C", "2i", 0.2568, 0.1131, 0.9701], ["C", "2i", 0.2804, 0.3822, 0.8658], ["C", "2i", 0.331, 0.0385, 0.8343], ["C", "2i", 0.3549, 0.8613, 0.8205], ["C", "2i", 0.3531, 0.3085, 0.7315], ["C", "2i", 0.3784, 0.139, 0.7158], ["H", "2i", 0.0335, 0.0785, 0.6691], ["H", "2i", 0.0465, 0.3689, 0.5912], ["H", "2i", 0.0765, 0.3447, 0.3348], ["H", "2i", 0.0691, 0.7784, 0.6249], ["H", "2i", 0.0875, 0.6808, 0.155], ["H", "2i", 0.1792, 0.1294, 0.4154], ["H", "2i", 0.1507, 0.0656, 0.1938], ["H", "2i", 0.1993, 0.543, 0.446], ["H", "2i", 0.1774, 0.3416, 0.0879], ["H", "2i", 0.2167, 0.8295, 0.3625], ["H", "2i", 0.263, 0.5152, 0.8762], ["H", "2i", 0.3375, 0.5958, 0.1839], ["H", "2i", 0.39, 0.3857, 0.64], ["H", "2i", 0.4335, 0.0819, 0.612], ["O", "2i", 0.3067, 0.7737, 0.9415], ["S", "2i", 0.4345, 0.7529, 0.672]], "relaxed_in": "r²SCAN+rVV10", "starting_structure": "a measured one from the Crystallography Open Database"}, "ground_state": {"method": "r²SCAN+rVV10", "program": "dft", "energy_above_hull_meV_per_atom": 139, "band_gap_eV": 2.25, "magnetic_order": "none"}, "notes_on_the_results": {"notes": ["Spin–orbit coupling doesn't change the gap in r²SCAN on this structure, and so is taken not to change HSE06's.", "The remaining notes are on the crystal's structure and ground state.", "Its volume ends 8% smaller than in the measured structure from which it began. The calculation leaves out thermal and zero-point expansion."]}, "run_times": {"this_property": ["HSE06 single point with band energies (58 atoms, 18 k-points, bands at 6 k-points): 59 s on 32 vCPUs (Intel Xeon).", "r²SCAN single point, 2 runs (58 atoms): 7 s (18 k-points) and 14 s (80 k-points) on 16 vCPUs (AMD EPYC).", "r²SCAN single point with band energies, 3 runs (58 atoms, 18 k-points): from 8 s (bands at 15 k-points) to 22 s (bands at 94 k-points) on 16 vCPUs (AMD EPYC), summing to 43 s.", "r²SCAN+SOC single point with band energies (58 atoms, 18 k-points, with a search for the band edges over many further k-points): 15 s on 16 vCPUs (AMD EPYC).", "Together these used 53 vCPU-minutes.", "Of these, the runs added for a study of the band edges with spin–orbit coupling (methods run: r²SCAN, r²SCAN+SOC) used 21 vCPU-minutes.", "A calculation may also rest on runs that weren't added for it."]}}